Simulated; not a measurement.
{"formula": "TlEuBr3", "space_group": "Cmcm", "property": "electric field gradients and quadrupole couplings", "method": {"name": "r²SCAN+rVV10", "program": "dft", "known_error": "In our tests on 74 crystals, none a known magnet or with a U, 83 quadrupole couplings lay typically 10% from the measured ones, but small ones can be far off, and in four salts with nearly degenerate d orbitals Fe's Mössbauer splittings were mostly 1.6 to 3 times too large."}, "notes": ["The gradients are for atoms at rest. Vzz is the tensor's principal value of largest size. A coupling is the size of eQVzz/h, for the isotope's tabulated quadrupole moment Q (Stone, IAEA, INDC(NDS)-0833, 2021). A site's number counts its element's sites in the structure's order.", "Spin–orbit coupling is left out, which can move the gradients at and beside Tl and Eu. In our tests it moved some heavy elements' by next to nothing, and Bi's in Bi₂Se₃ by over half.", "We haven't compared a gradient at Eu with measurement, so the known error doesn't cover it.", "We haven't compared a gradient at Tl with measurement, so the known error doesn't cover it.", "The gradients are those of the magnetic state, whose order, uneven filling of the orbitals or slight distortion can give a site a gradient or an asymmetry that the structure's symmetry forbids. Where it makes a site's atoms differ, the largest is given. An NQR line leaves out the hyperfine field of that order, which would split it.", "The remaining notes are on the crystal's structure and ground state.", "r²SCAN can make the volume of a compound of divalent Eu 5% too small.", "r²SCAN puts europium's filled 4f states too high, so the real gap may be much wider than r²SCAN's.", "The ground state's two gaps alone don't show whether spin–orbit coupling has inverted the bands.", "With spin–orbit coupling a gap in r²SCAN+rVV10 is usually too narrow, unless the bands are inverted, so it needn't be nearer the real one than the gap without.", "r²SCAN+rVV10 can choose the wrong magnetic order, or give one to a crystal that really has none."], "caution": "The crystal's structure or ground state is in some doubt; see the notes after the results.", "values": {"sites": {"Tl": {"Vzz_1e21_V_per_m2": 4.09, "asymmetry": 0.32}, "Eu": {"Vzz_1e21_V_per_m2": 3.48, "asymmetry": 0.02, "isotope": "151Eu", "quadrupole_coupling_size_MHz": 76.1, "highest_NQR_line_MHz": 22.8}, "Br1": {"Vzz_1e21_V_per_m2": -3.45, "asymmetry": 0.03, "Vzz_axis": "along a", "isotope": "79Br", "quadrupole_coupling_size_MHz": 25.7, "highest_NQR_line_MHz": 12.9}, "Br2": {"Vzz_1e21_V_per_m2": -5.48, "asymmetry": 0.12, "Vzz_axis": "at 73° to its shortest bond (to Eu)", "isotope": "79Br", "quadrupole_coupling_size_MHz": 40.9, "highest_NQR_line_MHz": 20.5}}}, "structure": {"cell": {"a": 4.388, "b": 13.955, "c": 11.072}, "sites": [["Tl", "4c", 0, 0.2509, 0.25], ["Eu", "4a", 0, 0, 0], ["Br", "4c", 0, 0.9233, 0.25], ["Br", "8f", 0, 0.359, 0.5549]], "relaxed_in": "r²SCAN+rVV10", "starting_structure": "a calculated one, made by putting other elements into a structure from the Materials Project or the Crystallography Open Database and relaxing it with the learned potential PET-OMat"}, "ground_state": {"method": "r²SCAN+rVV10", "program": "dft", "energy_above_hull_meV_per_atom": 32, "magnetic_order": "ferromagnetic", "kind_of_order_is_decided_in_this_method": false}, "notes_on_the_results": {"notes": ["By Löwdin's projections, Br1's p orbital along the axis of Vzz holds 1.81 electrons, and the two across it 1.78 each on average; Br2's p orbital along the axis of Vzz holds 1.84 electrons, and the two across it 1.78 each on average. These counts move charge from anions to cations, so they compare only between sites with like neighbours, and to about 0.03 electron. In our tests an imbalance of under 0.2 electron followed the gradient poorly.", "The remaining notes are on the crystal's structure and ground state.", "The magnetic order is undecided, since the lowest states are too close to rank with confidence.", "The gap depends on the order: in r²SCAN+rVV10 and on the same k-points, another state, with opposed spins and no net moment, has a gap that is 0.09 eV wider."]}, "run_times": {"this_property": ["r²SCAN+rVV10 single point with electric field gradients (10 atoms, 160 k-points, spin-polarised): 31 s on 16 vCPUs (Intel Xeon).", "r²SCAN+rVV10 single point (10 atoms, 160 k-points, spin-polarised): 44 s on 16 vCPUs (Intel Xeon).", "Together these used 20 vCPU-minutes."]}}